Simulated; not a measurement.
{"formula": "Li2HPO3·H2O", "space_group": "P2_1/c", "property": "point defect", "of": {"defect": "Li vacancy", "site": ["Li", "4e", 0.3069, 0.1569, 0.4399]}, "method": {"name": "r²SCAN+rVV10 supercell at one k-point, searched from several starting structures in PBEsol, corrected for its size, and set against HSE06's band edges", "program": "VASP 6.6.1, with our DFT code for the band edges and the permittivity, and pydefect 0.10.1 for the correction", "known_error": "This sort of defect wasn't checked systematically, but donors' levels deeper than 0.1 eV were 0.4 eV from measured ones on average, and anion vacancies' 0.6 eV, and localised holes were up to 0.8 eV too deep; formation energies were 0.5 eV off for Schottky and Frenkel pairs, nearly all in halides, and a like calculation of neutral oxygen vacancies was 0.8 eV off."}, "notes": ["Charges from +1 to −1 were calculated, in a supercell of 160 atoms whose images lie 10.0 Å apart. There, at one mean-value k-point, away from Γ, VASP relaxed twelve defect structures with PBEsol, and then, with r²SCAN+rVV10, the best at each charge that the defect held. A relaxation stops, often at its first step in the second functional, once it is predicted to gain under 4 meV more in the first or 8 meV in the second, and that gain is counted. One that runs out of steps may have up to 50 meV left. The size correction (after Kumagai and Oba) uses a static permittivity of 4.0 to 5.9 by axis. Of three sites it is on the one that is lowest at a charge of −1, by 0.03 and 0.19 eV in PBEsol. Its other charges were started only there, and on another site its levels may differ. Of the four sites that Li has, only three were calculated.", "The remaining notes are on the crystal's structure and ground state.", "The gap in r²SCAN+rVV10 is typically 20 to 30% too narrow, by our tests."], "caution": "Some of these results are doubtful; see the notes after them.", "structure": {"cell": {"a": 4.985, "b": 8.975, "c": 16.646, "beta": 93.41}, "sites": [["Li", "4e", 0.1771, 0.1478, 0.0468], ["Li", "4e", 0.1887, 0.6796, 0.6114], ["Li", "4e", 0.3047, 0.6686, 0.9461], ["Li", "4e", 0.3069, 0.1569, 0.4399], ["H", "4e", 0.0755, 0.7358, 0.2511], ["H", "4e", 0.2271, 0.0111, 0.8078], ["H", "4e", 0.2271, 0.0632, 0.288], ["H", "4e", 0.3062, 0.0225, 0.6818], ["H", "4e", 0.2884, 0.0802, 0.1984], ["H", "4e", 0.3886, 0.7341, 0.2426], ["P", "4e", 0.2002, 0.0113, 0.602], ["P", "4e", 0.3023, 0.0019, 0.8905], ["O", "4e", 0.1054, 0.5066, 0.8952], ["O", "4e", 0.18, 0.6394, 0.4222], ["O", "4e", 0.185, 0.1425, 0.9276], ["O", "4e", 0.2238, 0.7112, 0.7281], ["O", "4e", 0.2623, 0.1378, 0.2473], ["O", "4e", 0.3021, 0.1481, 0.5581], ["O", "4e", 0.3106, 0.6331, 0.0671], ["O", "4e", 0.3907, 0.0002, 0.1028]], "relaxed_in": "r²SCAN+rVV10", "starting_structure": "a calculated one from the Materials Project"}, "values": {"host_band_gap_eV": 7.91, "stable_charges": [0, -1], "further_charges_may_be_stable": true, "transition_levels": [{"charges": "0/-1", "above_valence_band_eV": 2.31, "below_conduction_band_eV": 5.61, "kind": "hole localised at the defect"}], "formation_energy_with_fermi_level_at_valence_band_top_eV": {"0": 2.31, "-1": 4.62}, "formation_energy_with_fermi_level_in_mid_gap_eV": 0.66, "growth_for_these_energies": {"chemical_potentials_from_elements_at_0_K_eV": {"Li": -2.54}, "in_equilibrium_with": ["the phases into which the crystal would decompose, in its place", "solid Li₃PO₄ from the Materials Project", "solid LiH₂PO₄ from the Materials Project"]}, "unpaired_electrons": {"0": 1, "-1": 0}, "capture_of_a_carrier": {"charge_before": 0, "captures": "electron", "zero_phonon_line_eV": 5.61, "relaxation_energy_eV": 1.33, "mean_phonon_energy_meV": 90, "huang_rhys_factor": 14.7, "classical_barrier_to_nonradiative_capture_eV": 3.45, "emission_peak_if_radiative_eV": 4.28, "emission_width_at_300_K_eV": 0.84}}, "ground_state": {"method": "r²SCAN+rVV10", "program": "our DFT code", "energy_above_hull_meV_per_atom": 18, "magnetic_order": "none"}, "notes_on_the_results": {"notes": ["Aligned by the mean electrostatic potential, HSE06's valence-band top lies 0.72 eV below r²SCAN+rVV10's, and its conduction-band bottom 0.39 eV above r²SCAN+rVV10's, whose gap is 6.81 eV with the supercell's settings. Unless it is said below, a deep level stays put while those edges move, so its depth changes by that edge's shift.", "At the level (0/−1) the hole is localised on a pair of O that were 2.52 Å apart. Its energy is taken from the orbital that it empties, in the distorted cell with that orbital filled, since r²SCAN would spread it out, and moves with the valence-band top from r²SCAN to HSE06. It isn't known whether the defect can turn positive, since no starting structure put a second hole into the first one's distortion.", "At a charge of −1, its 4 nearest O (at first 1.90 to 1.97 Å away) move by 0.1 to 0.3 Å outwards. At a charge of 0 the defect has the localised hole. It is shared by two O, which close from 2.52 to 2.32 Å and hold 64% and 28% of its orbital.", "By these energies the crystal can't form from H₂ and O₂ at 1000 K and 1 bar (−0.71 eV for H and −1.10 eV for O), so, of the growths that its competing phases allow, the one that needs the least of those gases is taken, whether or not it is the best. These energies put the crystal 17 meV per atom above its competing phases of other formulas, which is within the functional's error, so it is taken as level with them, which narrows the chemical potentials' range or fixes them.", "At a charge of 0 the defect can capture an electron from the conduction-band bottom, which frees 5.61 eV. The atoms then move, by 2.1 amu^½ Å in mass-weighted distance, and give 1.33 eV to phonons, so the emission peaks at 4.28 eV. Of that relaxation, 0.29 eV is the correction for the cell's size, mostly for the ions' polarisation beyond it. The motion and its forces are only those within the cell. By the forces that set off that motion, the phonons' mean energy is 90 meV, and so the Huang–Rhys factor is 15. That makes the band 0.81 eV wide at half its height in the cold, and 0.84 eV at 300 K. The two states' parabolas cross 3.4 eV up, which is the classical barrier to capture without light. Any error in HSE06's gap passes into these energies. Stiff modes rule the phonons' mean energy, so the Huang–Rhys factor is a lower bound. The electron is taken from its band's edge, though by this method it first traps itself in this crystal, by 1.30 eV, which would lower the zero-phonon line by as much. In our tests in GaN, this method's emission peaks were 0.15 to 0.9 eV too low.", "At a charge of +1 at least one starting structure didn't settle, or rearranged the whole cell, and is left out.", "By this method a hole also traps itself in the perfect crystal, by 1.37 eV, so no more than the rest of its depth binds it to the defect.", "With the Fermi level at the valence-band top, the formation energy is 4.28 eV at a charge of +1. By these runs that charge is never stable, and in a larger cell the defect may not keep it.", "With the Fermi level less than 3.29 eV below the conduction-band bottom its energy is below zero, so it would form until it had pushed the Fermi level back.", "HSE06 often makes so wide a gap too narrow, by a few tenths of an eV or, in the widest, by over 2 eV, so levels may lie further from one edge or both than is given, and one just inside the true gap may be missed. The edges' error also passes into the formation energies of charged states, and of those with a shallow or localised carrier."]}, "run_times": {"this_property": ["Our DFT code, r²SCAN single point, 2 runs (80 atoms): 9 s (16 k-points) and 26 s (60 k-points) on 16 vCPUs (AMD EPYC).", "Our DFT code, r²SCAN single point with band energies, 3 runs (80 atoms): from 11 s (16 k-points, bands at 5 k-points) to 33 s (16 k-points, bands at 44 k-points) on 16 vCPUs (AMD EPYC), summing to 57 s.", "Our DFT code, HSE06 single point with band energies (80 atoms, 8 k-points, bands at 2 k-points): 3.5 min on 32 vCPUs (AMD EPYC).", "Our DFT code, r²SCAN DFPT Γ-point phonons, permittivity and Born charges with their ground state (80 atoms, 16 k-points, further k-points of its own for the field's response): 4.7 min on 16 vCPUs (AMD EPYC).", "pydefect, finite-size charge corrections, 19 runs: 3 to 8 s each on 4 vCPUs, summing to 68 s.", "Its runs, timed or not, include those on the perfect crystal, and any on an element, but not those behind its hull of competing phases."]}}